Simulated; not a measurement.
{"formula": "YGaO3", "space_group": "C2/c", "property": "elastic stiffness", "method": {"name": "r²SCAN, from the stresses under strains of about 1% with the atoms relaxed, at 0 K", "program": "dft", "known_error": "In our tests of r²SCAN on semiconductors and insulators without moments, the bulk modulus was typically 6% from the measured one (167 crystals), and the shear modulus 4%, mostly too high (57)."}, "notes": ["The constants are the independent ones, in Voigt's notation, with x along a and y in the plane of a and b.", "The first three moduli are a polycrystal's, as Hill's means of Reuss's and Voigt's bounds, and they give the sound speeds and the Debye temperature. The hydrostatic bulk modulus is a single crystal's, in the limit of zero pressure. The minimum conductivity is Cahill's estimate of what vibrations alone would carry in the same solid fully disordered, at high temperature, and isn't the crystal's.", "An elastically stable crystal can still have unstable vibrations.", "The remaining notes are on the crystal's structure and ground state.", "Another structure of this formula, one from the Materials Project in space group P6_3cm, lies 17 meV per atom below the crystal.", "The gap in r²SCAN is typically 20 to 30% too narrow, by our tests."], "caution": "The crystal's structure or ground state is in some doubt; see the notes after the results.", "structure": {"cell": {"a": 10.177, "b": 9.454, "c": 5.655, "beta": 101.61}, "sites": [["Y", "4e", 0, 0.0973, 0.25], ["Y", "4e", 0, 0.6925, 0.25], ["Ga", "8f", 0.2041, 0.4068, 0.2843], ["O", "8f", 0.1115, 0.1013, 0.6377], ["O", "8f", 0.1196, 0.258, 0.1169], ["O", "8f", 0.1442, 0.4416, 0.5726]], "relaxed_in": "r²SCAN", "starting_structure": "a calculated one from the Alexandria database"}, "values": {"bulk_modulus_GPa": 124, "shear_modulus_GPa": 48.5, "young_modulus_GPa": 129, "poisson_ratio": 0.33, "elastically_stable": true, "elastic_constants_GPa": {"C11": 199, "C12": 120, "C13": 117, "C22": 135, "C23": 66.6, "C33": 252, "C44": 57.4, "C55": 56.9, "C66": 59.6, "C15": -0.8, "C25": -8.1, "C35": 1.1, "C46": 5.0}, "density_g_per_cm3": 5.15, "hydrostatic_bulk_modulus_GPa": 116, "bulk_modulus_bounds_GPa": [116, 132], "shear_modulus_bounds_GPa": [43.3, 53.6], "universal_anisotropy_index": 1.3, "bulk_over_shear_modulus": 2.56, "young_moduli_along_x_y_z_GPa": [77.6, 62.0, 183], "linear_compressibilities_along_x_y_z_per_TPa": [-0.32, 6.59, 2.37], "longitudinal_sound_speed_km_per_s": 6.05, "transverse_sound_speed_km_per_s": 3.07, "mean_sound_speed_km_per_s": 3.44, "debye_temperature_K": 432, "minimum_lattice_thermal_conductivity_W_per_m_K": 1.2}, "ground_state": {"method": "r²SCAN", "program": "dft", "energy_above_hull_meV_per_atom": 55, "magnetic_order": "none"}, "notes_on_the_results": {"notes": ["The remaining notes are on the crystal's structure and ground state.", "Another structure of this formula, one built by analogy in space group Pnma, lies 24 meV per atom below the crystal."]}, "run_times": {"this_property": ["r²SCAN relaxation in a fixed cell for the elastic constants, 9 runs (20 atoms, 75 k-points): from 15 s to 24 s (both of those: 5 steps) on 16 vCPUs (AMD EPYC), summing to 2.9 min."]}}